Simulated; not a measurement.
{"formula": "Pd5Al2Ge", "space_group": "Pbam", "property": "Bader charges", "method": {"name": "r²SCAN, with Bader's analysis of the density", "program": "our DFT code", "known_error": "In our tests on over 100 crystals, our DFT code's and VASP's mean charges of an element differed by 0.01 e in the median, and by about 0.3 e at most, in perchlorates, where our DFT code's match a calculation with all the electrons."}, "notes": ["Sites are numbered by element in the order of the structure's list, and are given only where an element's atoms differ by 0.05 e or more.", "A Bader charge is not an oxidation state: in a salt it's usually smaller, and in an alloy it also counts how the atoms share the space.", "Our own script averages the atoms' charges, and gives any maximum of the density on a bond between two like atoms of a non-metal or metalloid to those atoms.", "Electrons between the atoms, as in an electride, count as an atom's unless the density has a maximum there."], "values": {"mean_charges_e": {"Pd": -0.81, "Al": 1.78, "Ge": 0.46}, "charges_of_unlike_sites_e": {"Pd1": -0.78, "Pd2": -0.8, "Pd3": -0.83}, "mean_basin_volumes_Å3": {"Pd": 18.0, "Al": 7.0, "Ge": 12.6}}, "structure": {"cell": {"a": 5.458, "b": 10.436, "c": 4.089}, "sites": [["Pd", "2a", 0, 0, 0], ["Pd", "4g", 0.1154, 0.2723, 0], ["Pd", "4h", 0.1809, 0.6024, 0.5], ["Al", "4h", 0.1367, 0.851, 0.5], ["Ge", "2c", 0, 0.5, 0]], "relaxed_in": "r²SCAN", "starting_structure": "a calculated one from the Alexandria database"}, "ground_state": {"method": "r²SCAN", "program": "our DFT code", "energy_above_hull_meV_per_atom": 42, "magnetic_order": "none"}, "run_times": {"this_property": ["Our DFT code, r²SCAN single point with Bader charges (16 atoms, 378 k-points): 20 s on 16 vCPUs (AMD EPYC)."]}}